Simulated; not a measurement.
{"formula": "RbCeAuSe3", "space_group": "Cmcm", "property": "refractive index and optical absorption", "method": {"name": "r²SCAN+rVV10 by independent particles, moved to HSE06's gap, without excitons, local fields, phonons or spin–orbit coupling", "program": "dft", "known_error": "In our tests on 54 crystals with direct gaps over 1.2 eV, it missed the refractive index measured below the gap by 3% on average, while Abbe numbers were about a quarter too high, and absorption near the edge was often only half the measured."}, "notes": ["The onsets share the error of HSE06's gap. In our three tests on gaps that end in an empty f level, HSE06 without spin–orbit coupling lay 0 to 1.1 eV above the measured optical gap.", "Coordinates of k are in the reciprocal axes of the conventional cell.", "The remaining notes are on the crystal's structure and ground state.", "r²SCAN leaves the 4f electron of trivalent Ce at the Fermi level, which can make an insulator a metal. A partly filled 4f shell has several states in r²SCAN, and a calculation can end in one that is up to 0.1 eV per atom above the lowest.", "With spin–orbit coupling a gap in r²SCAN+rVV10 is usually too narrow, so it needn't be nearer the real one than the gap without."], "caution": "Some of these results are doubtful; see the notes after them.", "values": {"refractive_index_at_long_wavelengths": 2.73, "electronic_permittivity": 7.47, "refractive_index_at_589_nm": 3.47, "refractive_index_at_589_nm_by_polarisation": {"along a": 3.36, "along b": 2.79, "along c": 4.14}, "birefringence_at_long_wavelengths": 0.465, "birefringence_at_589_nm": 1.352, "abbe_number": null, "onset_of_direct_absorption_at_1_per_μm_eV": 1.79, "onset_above_band_gap_eV": 0.41, "onset_of_direct_absorption_at_10_per_μm_eV": 1.96, "direct_absorption_at_589_nm_per_μm": 14, "efficiency_of_an_ideal_solar_cell_0.5_μm_thick_by_direct_absorption_percent": 20.9}, "structure": {"cell": {"a": 4.218, "b": 14.894, "c": 10.778}, "sites": [["Rb", "4c", 0, 0.252, 0.25], ["Ce", "4a", 0, 0, 0], ["Au", "4c", 0, 0.5426, 0.25], ["Se", "4c", 0, 0.9329, 0.25], ["Se", "8f", 0, 0.3714, 0.5446]], "relaxed_in": "r²SCAN+rVV10", "starting_structure": "a calculated one, made by putting other elements into a structure from the Materials Project or the Crystallography Open Database and relaxing it with the learned potential PET-OMat"}, "ground_state": {"method": "r²SCAN+rVV10", "program": "dft", "energy_above_hull_meV_per_atom": 0, "magnetic_order": "none"}, "notes_on_the_results": {"notes": ["Every transition is moved up by 0.85 eV, which makes the least direct gap 1.58 eV, as in HSE06. The band gap in HSE06 is 1.38 eV, and without phonons nothing is absorbed between the two.", "The transition across r²SCAN+rVV10's least direct gap, at the zone-boundary point k = (0, 1, 0), is forbidden or nearly so: its Kane energy 2|p|²/m is under 0.01 eV. The first transition at that point whose mean Kane energy is 1 eV or more lies 2.27 eV higher.", "Some polarisation reaches 1 per μm at 1.72 eV, and at 1.92 eV all of them do, a spread of 0.20 eV. By axis, it is first reached at 1.72 eV along a, 1.92 eV along b and 1.80 eV along c.", "Up to 9 eV, the mean ε₂, smoothed by 0.1 eV, has 5 peaks, of which the lowest in energy and the most prominent are 7.0 at 2.3 eV, 5.5 at 3.0 eV, 8.0 at 5.2 eV and 6.7 at 7.2 eV.", "Light of 589 nm lies above the direct gap, so the index there is the real part of a complex one, which we haven't tested and which can change fast with the wavelength. The mean index doesn't rise from 656 nm to 486, where it is 3.53 and 2.47, so it has no Abbe number.", "Sunlight (AM1.5G) offers 33.7 mA/cm² above the band gap of 1.38 eV, of which a film 500 nm thick on a mirror, with no reflection at its front, absorbs 21.2 by direct transitions. With only the radiative loss of a perfect absorber with that gap, a film's efficiency would be 20.9%. That is as uncertain as the absorption near the edge.", "The shift exceeds the gap that it corrects, so the strength of the absorption near the edge is uncertain. If p, d or f levels of Au form a band edge, spin–orbit coupling mixes them, which can brighten a weak or forbidden transition, though not one that parity forbids, and can shrink the spread between polarisations. r²SCAN+rVV10 misplaces the f levels of Ce, so the transitions from or to them are unreliable.", "Spin–orbit coupling, which is left out, narrows the least direct gap by 0.17 eV, and may move the onsets by as much.", "The remaining notes are on the crystal's structure and ground state.", "At its size, the gap in r²SCAN+rVV10 is typically 20 to 40% too narrow, by our tests, and can be under half the real one.", "Its Ce comes out tetravalent, with no moment, which is doubtful in a compound without N, O, F or Cl: in our tests Ce was trivalent in all 30 such compounds that had a gap and a measured structure, though most of their formulas ask for that. So the real crystal, if it exists, may have moments on Ce, and then a narrower gap or none, whatever the method's usual error."]}, "run_times": {"this_property": ["HSE06 single point with band energies (12 atoms, 81 k-points, bands at 5 k-points): 8.4 min on 16 vCPUs (Intel Xeon).", "r²SCAN+rVV10 single point with independent-particle optics (12 atoms, 120 k-points, 60-point k-mesh for the optics, 173 bands, k·p interpolation between the k-points): 2.9 min on 4 vCPUs (Intel Xeon).", "r²SCAN+rVV10 single point with independent-particle optics (12 atoms, 120 k-points, 1 k-point for the optics, 43 empty bands): 1.9 min on 4 vCPUs (Intel Xeon).", "Together these used 2.5 vCPU-hours."]}}